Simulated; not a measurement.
{"formula": "CuCrTiS4", "space_group": "Ima2", "property": "relaxed structure and formation energy", "method": {"name": "r²SCAN", "program": "dft", "known_error": "On magnetic metals in our tests, it missed measured formation enthalpies by 0.08 eV per atom and volumes by 2% on average. Its competing phases and elements may have used one too. Put on one zero, their energies agreed within 0.13 meV per atom in nine of ten, but about one magnetic run in fifty ended in another state."}, "notes": ["A learned potential took the relaxation's first steps, and DFT finished it. No distortion of lower symmetry was looked for, except any that an order of spins or orbitals brings, so the crystal may be unstable against one.", "The hull is built from a list of measured and predicted phases of these elements, in the same method. Most of those were relaxed by a learned potential and then loosely by DFT, which in a few left the potential's cell as it was.", "In our tests the cohesive energies of 22 transition metals missed by 0.4 eV per atom on average, and a compound carries its elements' errors in proportion.", "A label such as S1 counts that element's sites, in the structure's order.", "The formation energy is relative to fcc Cu, antiferromagnetic bcc Cr, ω-Ti (lower in r²SCAN than its usual form) and orthorhombic S₈.", "r²SCAN can give a metal moments that are too large, or that the real one lacks, and can choose the wrong order."], "caution": "Some of these results are doubtful; see the notes after them.", "structure": {"cell": {"a": 7.097, "b": 9.894, "c": 6.975}, "sites": [["Cu", "4b", 0.25, 0.1247, 0], ["Cr", "4a", 0, 0, 0.4995], ["Ti", "4b", 0.25, 0.7493, 0.2471], ["S", "4b", 0.25, 0.5047, 0.2339], ["S", "4b", 0.25, 0.5052, 0.7655], ["S", "8c", 0.0103, 0.7444, 0.9993]], "relaxed_in": "r²SCAN", "before_relaxation": {"source": "a calculated one from the Alexandria database", "space_group": "Ima2", "cell": {"a": 7.134, "b": 9.916, "c": 6.975}, "sites": [["Cu", "4b", 0.25, 0.1249, 0], ["Cr", "4a", 0, 0, 0.4939], ["Ti", "4b", 0.25, 0.7411, 0.2201], ["S", "4b", 0.25, 0.5017, 0.2292], ["S", "4b", 0.25, 0.5084, 0.763], ["S", "8c", 0.009, 0.7433, 0.987]]}}, "values": {"formation_energy_eV_per_atom": -1.151, "energy_above_hull_meV_per_atom": 0, "cohesive_energy_eV_per_atom": 4.56, "band_gap_eV": 0.0, "states_at_fermi_level_per_eV_per_atom": 0.03, "unenhanced_sommerfeld_coefficient_mJ_per_K2_per_mol_of_atoms": 0.07, "density_g_per_cm3": 3.96, "volume_Å3_per_atom": 17.49, "magnetic_order": "antiferromagnetic", "kind_of_order_is_decided_in_this_method": true, "net_moment_μB_per_formula_unit": 0.0, "dimensions_of_bonding": 3, "is_polar": false, "nearest_neighbours_Å": {"Cu–S": 2.25, "Cr–S": 2.41, "Ti–S": 2.42}, "neighbours": {"Cu": "4 S (2 at 2.25 and 2 at 2.26 Å) [CuS₄ tetrahedron]", "Cr": "6 S (4 at 2.41 and 2 at 2.42 Å) [CrS₆ octahedron, angles 85 to 95°]", "Ti": "6 S (1 at 2.42, 3 at 2.43 and 2 at 2.45 Å) [TiS₆ octahedron, angles 86 to 93°]", "S1": "1 Cu at 2.25 Å, 2 Cr at 2.41 Å and 1 Ti at 2.42 Å", "S2": "1 Cu at 2.25 Å, 2 Cr at 2.41 Å and 1 Ti at 2.43 Å", "S3": "1 Cu at 2.26 Å, 1 Cr at 2.42 Å and 2 Ti at 2.43 and 2.45 Å"}, "shortest_distances_of_other_pairs_Å": {"Ti–Ti": 3.49, "Cr–Ti": 3.49, "Cr–Cr": 3.55}, "lowest_mixture_of_other_formulas": [{"formula": "Cu2CrTi3S8", "space_group": "R-3m", "share_of_atoms": 0.5, "formation_energy_eV_per_atom": -1.253, "structure_is_by_analogy": true}, {"formula": "Cu2Cr3TiS8", "space_group": "R-3m", "share_of_atoms": 0.5, "formation_energy_eV_per_atom": -1.019, "structure_is_by_analogy": true}], "energy_above_that_mixture_meV_per_atom": -15}, "measured": ["Measured on CuCrTiS4 (spinel, Fd-3m): density 3.93 g/cm³ (X-ray density)."], "notes_on_the_results": {"notes": ["The states at the Fermi level are averaged over about 0.1 eV. Its bands overlap so little that this average may be what gives it most of them, so they and the Sommerfeld coefficient are only rough.", "The crystal's structure is within 0.1 Å of space group Imma.", "Through its 4 S, Cu shares corners with 6 Cr and 6 Ti. Through its 6 S, Cr shares edges with 2 Cr and 4 Ti, and corners with 6 Cu. Through its 6 S, Ti shares edges with 4 Cr and 2 Ti, and corners with 6 Cu.", "Any gap is under 0.05 eV, as the valence and conduction bands touch or nearly do. They are at most 0.03 eV apart.", "Its bands, in r²SCAN, touch or overlap only slightly, and that functional can close a real gap."]}, "run_times": {"relaxation_and_ground_state": ["The learned potential PET-OMat, first guess at the structure, which DFT may not use (14 atoms): 10 s on 4 vCPUs (AMD EPYC).", "r²SCAN single point, 2 runs (14 atoms): 21 s (48 k-points, spin-polarised) and 23 s (192 k-points, light settings) on 4 vCPUs (AMD EPYC).", "r²SCAN single point, 11 runs (spin-polarised, light settings): from 11 s (14 atoms, 192 k-points) to 85 s (28 atoms, 96 k-points) on 16 vCPUs (AMD EPYC), summing to 7.4 min.", "r²SCAN relaxation, 7 runs (spin-polarised): from 19 s (14 atoms, 72 k-points, 6 steps) to 3.6 min (28 atoms, 90 k-points, 10 steps) on 16 vCPUs (AMD EPYC), summing to 8.2 min.", "r²SCAN single point with band energies, 3 runs (28 atoms, 192 k-points, spin-polarised): from 52 s (bands at 4 k-points) to 2.1 min (bands at 114 k-points) on 16 vCPUs (AMD EPYC), summing to 4.1 min.", "Together these used 5.3 vCPU-hours."]}}